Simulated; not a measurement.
{"formula": "PtAu2Sn4", "space_group": "C2/m", "property": "Bader charges", "method": {"name": "r²SCAN, with Bader's analysis of the density", "program": "our DFT code", "known_error": "In our tests on over 100 crystals, our DFT code's and VASP's mean charges of an element differed by 0.01 e in the median, and by about 0.3 e at most, in perchlorates, where our DFT code's match a calculation with all the electrons."}, "notes": ["Sites are numbered by element in the order of the structure's list, and are given only where an element's atoms differ by 0.05 e or more.", "A Bader charge is not an oxidation state: in a salt it's usually smaller, and in an alloy it also counts how the atoms share the space.", "Our own script averages the atoms' charges, and gives any maximum of the density on a bond between two like atoms of a non-metal or metalloid to those atoms.", "Electrons between the atoms, as in an electride, count as an atom's unless the density has a maximum there.", "The values leave out spin–orbit coupling."], "values": {"mean_charges_e": {"Pt": -1.06, "Au": -0.81, "Sn": 0.67}, "charges_of_unlike_sites_e": {"Sn1": 0.58, "Sn2": 0.76}, "mean_basin_volumes_Å3": {"Pt": 23.0, "Au": 25.0, "Sn": 22.2}}, "structure": {"cell": {"a": 12.905, "b": 4.222, "c": 6.872, "beta": 120.25}, "sites": [["Pt", "2a", 0, 0, 0], ["Au", "4i", 0.2625, 0, 0.2793], ["Sn", "4i", 0.1034, 0, 0.4567], ["Sn", "4i", 0.3764, 0, 0.0316]], "relaxed_in": "r²SCAN", "starting_structure": "a calculated one from the Alexandria database"}, "ground_state": {"method": "r²SCAN", "program": "our DFT code", "energy_above_hull_meV_per_atom": 7, "magnetic_order": "none"}, "run_times": {"this_property": ["Our DFT code, r²SCAN single point with Bader charges (7 atoms, 560 k-points): 11 s on 16 vCPUs (AMD EPYC)."]}}